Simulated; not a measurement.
{"formula": "AgMnF4·4H2O", "space_group": "P2_1/m", "property": "refractive index and optical absorption", "method": {"name": "r²SCAN+U+rVV10 by independent particles, moved to HSE06's gap, without excitons, local fields, phonons or spin–orbit coupling", "program": "dft", "known_error": "We have no test on magnets, and in our tests on 54 other crystals with direct gaps over 1.2 eV, it missed the refractive index measured below the gap by 3% on average."}, "notes": ["HSE06 can hold up moments and open a false gap in a compound that is really a metal, as many with one d electron or a mixed valence are.", "The onsets share the error of HSE06's gap. In our tests on 44 magnetic insulators of 3d metals, HSE06 missed the measured gap, mostly an edge of absorption, by 0.7 eV on average, and was usually too wide.", "The remaining notes are on the crystal's structure and ground state.", "In our tests on oxides, the gap in r²SCAN with a U missed measured ones by 0.5 eV on average, and was about as often too wide as too narrow.", "r²SCAN+U+rVV10 can choose the wrong magnetic order, or give one to a crystal that really has none."], "caution": "Some of these results are doubtful; see the notes after them.", "values": {"refractive_index_at_long_wavelengths": 1.56, "electronic_permittivity": 2.42, "refractive_index_at_589_nm": 1.59, "refractive_index_at_589_nm_by_polarisation": {"at 48° from a": 1.54, "along b": 1.57, "at 34° from c": 1.65}, "birefringence_at_long_wavelengths": 0.072, "birefringence_at_589_nm": 0.106, "abbe_number": null, "onset_of_direct_absorption_at_1_per_μm_eV": 2.89, "onset_above_band_gap_eV": 1.1, "onset_of_direct_absorption_at_10_per_μm_eV": 5.72, "direct_absorption_at_589_nm_per_μm": 0.25, "efficiency_of_an_ideal_solar_cell_0.5_μm_thick_by_direct_absorption_percent": 8.1}, "structure": {"cell": {"a": 6.555, "b": 7.114, "c": 7.459, "beta": 104.31}, "sites": [["Ag", "2e", 0.0441, 0.25, 0.0642], ["Mn", "2e", 0.2753, 0.25, 0.5427], ["O", "2e", 0.0456, 0.25, 0.6577], ["O", "2e", 0.5239, 0.25, 0.4492], ["O", "4f", 0.2373, 0.5184, 0.003], ["H", "4f", 0.0436, 0.6321, 0.3624], ["H", "4f", 0.2984, 0.4976, 0.8977], ["H", "4f", 0.3538, 0.5437, 0.11], ["H", "4f", 0.4532, 0.635, 0.6204], ["F", "4f", 0.1491, 0.0522, 0.3687], ["F", "4f", 0.4113, 0.0456, 0.72]], "relaxed_in": "r²SCAN+U+rVV10 (U = 1.7 eV on Mn)", "starting_structure": "a calculated one from the Materials Project"}, "ground_state": {"method": "r²SCAN+U+rVV10", "program": "dft", "energy_above_hull_meV_per_atom": 7, "magnetic_order": "ferromagnetic", "kind_of_order_is_decided_in_this_method": false}, "notes_on_the_results": {"notes": ["Every transition is moved up by 1.64 eV, which makes the least direct gap 1.80 eV, as in HSE06. That is also its band gap, to within 0.02 eV.", "The transition across r²SCAN+U+rVV10's least direct gap, at Γ, is forbidden or nearly so: its Kane energy 2|p|²/m is under 0.01 eV. No transition at that point up to 3.0 eV higher has a mean Kane energy of 1 eV.", "Direct absorption that is under 1 per μm, but can still matter in a thick piece, begins at the least direct gap of 1.80 eV.", "Some polarisation reaches 1 per μm at 1.87 eV, but from 1.96 to 2.81 eV none does, and only at 2.98 eV do they all. The first polarisation lies along b and the last nearly perpendicular to the bc plane, 90° apart. In between, the strongest absorption falls back to 0.00 per μm, at 2.73 eV.", "Up to 9 eV, the mean ε₂, smoothed by 0.1 eV, has 5 peaks, of which the lowest in energy and the most prominent are 0.70 at 3.1 eV, 0.61 at 6.2 eV, 0.78 at 7.1 eV and 1.5 at 8.8 eV.", "Light of 589 nm lies above the direct gap, so the index there is the real part of a complex one, which we haven't tested and which can change fast with the wavelength. The mean index rises by 0.0144 from 656 to 486 nm, for an Abbe number of 40.8, which doesn't count, since the crystal absorbs at or near those wavelengths.", "Sunlight (AM1.5G) offers 19.8 mA/cm² above the band gap of 1.79 eV, of which a film 500 nm thick on a mirror, with no reflection at its front, absorbs 6.0. With only the radiative loss of a perfect absorber with that gap, a film's efficiency would be 8.1%. That is as uncertain as the absorption near the edge.", "The shift exceeds the gap that it corrects, so the strength of the absorption near the edge is uncertain. Where that absorption is strong, the index is uncertain too, even at long wavelengths. In a magnet one shift for all transitions is crude, and those within an ion's own shell, which colour many such crystals, are missing. Local fields would lower the index and the absorption most for light polarised perpendicular to its chains.", "A weaker band lies below the main absorption, and the onset at 1 per μm may be either's.", "The remaining notes are on the crystal's structure and ground state.", "The magnetic order is undecided, since the lowest states are too close to rank with confidence."]}, "run_times": {"this_property": ["HSE06 single point with band energies (36 atoms, 24 k-points, bands at 4 k-points, spin-polarised): 28 s on 16 vCPUs (AMD EPYC).", "r²SCAN+U+rVV10 single point with independent-particle optics (36 atoms, 120 k-points, 60-point k-mesh for the optics, 193 bands, k·p interpolation between the k-points, spin-polarised): 2.6 min on 16 vCPUs (Intel Xeon).", "r²SCAN+U+rVV10 single point with independent-particle optics (36 atoms, 120 k-points, 1 k-point for the optics, 50 empty bands, spin-polarised): 1.9 min on 16 vCPUs (Intel Xeon).", "Together these used 79 vCPU-minutes."]}}